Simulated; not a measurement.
{"formula": "Mg2GaSbN4", "space_group": "Pmn2_1", "property": "effective masses", "method": {"name": "r²SCAN without spin–orbit coupling or phonons, as the bare bands' conductivity masses, averaged over each edge's carriers at 300 K", "program": "The DFT code and BoltzTraP2 26.3.1", "known_error": "In our tests against HSE06 with spin–orbit coupling, r²SCAN's mean masses were 8% off for the electrons of 12 semiconductors and 13% off for the holes of nine, which were mostly too light."}, "notes": ["A carrier's mass is the harmonic mean over directions.", "The distance to the next band is the least at one k-point, among the states within 0.1 eV of the edge.", "The remaining notes are on the crystal's structure and ground state.", "The gap in r²SCAN is typically 20 to 30% too narrow, by our tests."], "values": {"electron_mass_mₑ": 0.21, "electron_masses_by_direction_mₑ": {"along a": 0.18, "along c": 0.21, "along b": 0.23}, "electron_density_of_states_mass_mₑ": 0.2, "effective_density_of_conduction_states_at_300_K_per_cm3": 2.2e+18, "conduction_bottom_at": "Γ", "distance_to_the_next_conduction_band_eV": 1.83, "hole_mass_mₑ": 1.7, "hole_masses_by_direction_mₑ": {"along a": 0.75, "along c": 3.4, "along b": 8.8}, "hole_density_of_states_mass_mₑ": 3.6, "effective_density_of_valence_states_at_300_K_per_cm3": 1.7e+20, "valence_top_at": "Γ", "distance_to_the_next_valence_band_eV": 0.02}, "structure": {"cell": {"a": 6.55, "b": 5.872, "c": 5.339}, "sites": [["Mg", "4b", 0.2497, 0.1658, 0], ["Ga", "2a", 0, 0.3377, 0.4948], ["Sb", "2a", 0, 0.6579, 0.9945], ["N", "2a", 0, 0.3436, 0.1298], ["N", "2a", 0, 0.6499, 0.6211], ["N", "4b", 0.2482, 0.1757, 0.6062]], "relaxed_in": "r²SCAN", "starting_structure": "a calculated one from the Alexandria database"}, "ground_state": {"method": "r²SCAN", "program": "dft", "energy_above_hull_meV_per_atom": 3, "magnetic_order": "none"}, "run_times": {"this_property": ["r²SCAN single point with band energies, 2 runs (16 atoms, 48 k-points): 10 s (bands at 1 k-point) and 30 s (bands at 60 k-points) on 4 vCPUs (AMD EPYC).", "r²SCAN single point with band energies, 5 runs (16 atoms, 48 k-points): from 17 s (bands at 84 k-points) to 42 s (bands at 320 k-points) on 16 vCPUs, summing to 2.8 min.", "BoltzTraP2, band interpolation and Boltzmann transport (16 atoms, 5 bands, 576 irreducible k-points): 22 s on 4 vCPUs (Intel Xeon).", "Together these used 49 vCPU-minutes."]}}